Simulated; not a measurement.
{"subject": "A step of wet etching: the Ge–H bond of GeH(SiH₃)₂–H, attacked in water by H₂O₂ with NH₃, as an oxidant, with 3 further water molecules", "context": "The cluster is a free molecule that stands for one site of SiGe, with no lattice to hold it. The etchant is met in the SC-1 clean. Clusters and etchants are crossed systematically, so this needn't be a workable etch, and one step's rate isn't a film's etch rate.", "cluster_smiles": "[SiH3][GeH:1]([SiH3])[H:2]", "etchant_smiles": "[OH:3][OH:4].N", "numbered_atoms": "1 is the centre, 2 leaves it, and 3 or an atom like it attacks, and parts from 4. Protons on N, O, S and halogens are free to move, so the names are of the starting forms.", "total_charge": 0, "method": {"search": "A learned potential (OrbMol-v2), with a correction for the solvent that we fitted to DFT, searched at random for the complexes, intermediates and saddles, with protons passing directly or by way of the other molecules. It kept only paths on which the named etchant breaks the named bond, though a water may bind the centre too, and which leave the cluster's other bonds whole. So an attack by another of the molecules, on another bond or on a capping group may be faster. Most of that search ran on a quicker network that we taught to copy the potential, which then refined the lowest. All structures are closed shells, so no path by way of radicals, or of the solid's own electrons and holes, was searched.", "structures_and_vibrations": "B3LYP-D4 in PySCF, in a C-PCM continuum of water with SMD's radii (but at least 2 Å for metals), then converged the lowest candidates, followed each saddle downhill to both its ends by relaxations in short steps, and gave the vibrations, by differences of its forces. Its basis is def2-SVP on H to F, and def2-TZVP on heavier atoms without the main groups' f functions, with diffuse functions on N, chalcogens and halogens. Every structure, vibration and energy here is from DFT or beyond. ", "energies": "Final energies are single points by PySCF, in the def2-TZVPD basis with density fitting, in SMD's continuum of water at 25 °C, with SMD18's radii for Br and I and at least 2 Å for each metal. Elements past Kr have def2's scalar-relativistic core potentials, and there is no other relativity, no spin–orbit coupling and no counterpoise correction. The second continuum is C-PCM, with 1.2 times the van der Waals radii (1.32 Å for H, and at least 2.4 Å for metals) and no surface tensions. The values in a vacuum are on the same structures. There most ions with two or more negative charges don't bind their last electrons, which only the basis holds in. CCSD(T) is a composite estimate of its basis limit in a vacuum, with ωB97M-V's solvation energy added: Hartree–Fock in quadruple zeta, MP2's correlation extrapolated from triple and quadruple zeta (both by PySCF), and Psi4's DLPNO-CCSD(T) less its local MP2 in triple zeta, with its normal cut-offs, but for a tight one on pairs and looser ones on triples. The bases are jun-cc-pV(n+d)Z for H, B to F and Al to Cl, cc-pwCVnZ for the d block, and aug-cc-pwCVnZ less its highest diffuse shell for the heavier p block, with core potentials from Cu on. The d block's outer cores and the heavier p block's d shells are correlated, and other cores are frozen. On 14 small reactions of ours, the local approximation was 0.014 eV (0.6% of their mean size) from canonical CCSD(T) on average, and at most 0.04 eV (3%), and bound every complex a little too weakly.", "charges_and_bond_orders": "Charges, Wiberg's bond orders (both in intrinsic atomic orbitals) and frontier levels are ωB97M-V's in SMD. Atoms are numbered by their lines in that point's own structure, and angles are in degrees.", "free_energies": "A free energy adds to each method's energy the zero-point and thermal terms of a rigid rotor and harmonic oscillator, with Grimme's free-rotor entropy for soft modes, at 1 mol/L. Each state is the lowest arrangement that was found for it, with no symmetry number or entropy of conformers, so values are for one bond. Changes of conformer and of hydrogen bonds, the moves of protons away from an intermediate's centre or within the reactants' and products' complexes, and a metal's uptake of water are all taken to be fast.", "barriers_and_rates": "The barrier is the largest rise in free energy along the path, from the separate reactants, their complex, or any intermediate that is reached before that rise's top. B3LYP-D4, with estimated thermal terms, judges which minima off the path are so reached. But where such a minimum seemed deep enough to raise the barrier, and its way in lay within about 30 kJ/mol of that top, ωB97M-V at 25 °C settles it for all methods. Every method's barrier is along the path that is lowest by ωB97M-V, which needn't be its own lowest. Rates are Eyring's, with no tunnelling or recrossing. The continuum is that of pure water at 25 °C at every temperature, which is a rough stand-in for a hot or concentrated bath, and its own entropy is counted in the energy. Bringing molecules together costs a gas's entropy here, so a barrier from the separate reactants probably grows too fast with temperature, by roughly 15 kJ/mol in 100 K, and these rates give no reliable activation energy."}, "known_errors": "These calculations missed their check against measurements, in every method. On 31 measured rates of molecules in water, ωB97M-V's barriers are 13 kJ/mol (17%) off on average, which is over a hundredfold in rate. It orders 49 of 53 clearly different pairs of molecules' rates rightly, but its differences are about as far off as the measured ones are large. Against 19 etch rates of Si, Ge and their compounds, each taken as one site's barrier, it's 27 kJ/mol (30%) off, and orders only 16 of 21 clear pairs rightly, so it doesn't predict selectivities. Its 22 activation energies are 30 kJ/mol (51%) too low on average. No molecule tested an oxidation, fluoride's attack on Si, or any bond of Si or Ge but Si–O, and nothing tested HfO₂, ZrO₂, a low-k film or any III–V compound but AlN. For bonds of Ge, ωB97M-V rightly makes SiGe slower than Si in TMAH, but with a barrier 40 kJ/mol (46%) too high. That of Ge in H₂O₂ is 57 (83%) too high, which wrongly makes it slower than Si there, though it really etches far faster. In our oxidations by peroxides, ωB97M-V is on average 14 kJ/mol (about 12% of the barrier) above CCSD(T) at 100 highest saddles whose O–O is over 1.7 Å, by up to 49, but on average level with it at 292 shorter ones. So a barrier with a long O–O is probably too high, and its choice between two mechanisms with unlike O–O lengths is unreliable. The products' complex is the lowest oxidised form that was found, which may lie further steps beyond the last saddle. In our own tests, three new searches in place of the one, with an earlier and less thorough way of following them up, moved 102 barriers by 4 kJ/mol (6%) on average, 13 of them by over 10, and by at most 26. Converging and vibrating the structures again in a triple-zeta basis on every atom moved 21 smaller cases' barriers by 1.2 kJ/mol (1.4%) on average, and by at most 4. The forces leave out the grid's response. Adding it, on a finer grid, moved 34 structures' free energies by 0.3 kJ/mol on average (0.4% of a typical barrier), and by at most 3.", "separate_reactants": {"about": "The zero of every level is the cluster alone at 1 mol/L, and the etchant together with its waters at 1 mol/L, each in the continuum. That leaves out the coming together of NH₃ and H₂O₂ from a dilute bath, whose free energy is +3 kJ/mol by ωB97M-V at 1 mol/L, from three waters round each.", "cluster": {"centre": "Ge2", "centre's_charge": 0.05, "centre's_neighbours": [{"atoms": "Ge2–H7", "group": "H, which leaves", "length_ang": 1.545, "bond_order": 0.97, "charge": -0.07}, {"atoms": "Ge2–Si1", "group": "SiH₃", "length_ang": 2.391, "bond_order": 1.0, "charge": 0.44, "angle_from_the_leaving_atom": 109}, {"atoms": "Ge2–Si3", "group": "SiH₃", "length_ang": 2.391, "bond_order": 1.0, "charge": 0.44, "angle_from_the_leaving_atom": 109}, {"atoms": "Ge2–H8", "group": "H", "length_ang": 1.545, "bond_order": 0.97, "charge": -0.07, "angle_from_the_leaving_atom": 107}], "highest_filled_eV": -9.633, "lowest_empty_eV": 1.108}, "etchant_with_its_waters": {"molecules": "H₂O₂ + NH₃ + 3 H₂O", "highest_filled_eV": -10.094}}, "mechanism": "oxidation in one step", "lowest_path_found": [{"point": "the reactants' complex", "molecules": "GeSi₂H₈ + H₂O₂ + NH₃ + 3 H₂O", "free_energy_at_25_C_kJ_per_mol": {"ωB97M-V": 28.7, "PBE0-D3(BJ)": 25.3, "r²SCAN-D4": 29.4, "LC-ωPBE-D3(BJ)": 27.3, "ωB97M-V in C-PCM": 42.1}, "energy_without_thermal_terms_by_ωB97M-V_kJ_per_mol": -25.1, "centre": "Ge2", "centre's_charge": 0.05, "centre's_neighbours": [{"atoms": "Ge2–H4", "group": "H, which leaves", "length_ang": 1.546, "bond_order": 0.96, "charge": -0.08}, {"atoms": "Ge2–Si1", "group": "SiH₃", "length_ang": 2.39, "bond_order": 1.0, "charge": 0.43, "angle_from_the_leaving_atom": 110}, {"atoms": "Ge2–Si3", "group": "SiH₃", "length_ang": 2.391, "bond_order": 1.0, "charge": 0.44, "angle_from_the_leaving_atom": 109}, {"atoms": "Ge2–H14", "group": "H", "length_ang": 1.545, "bond_order": 0.97, "charge": -0.06, "angle_from_the_leaving_atom": 107}]}, {"point": "saddle 1", "what": "Between the two ends of its descents, Ge2–O5 forms, H4–O5 forms, Ge2–H4 breaks, O5–O6 breaks and H18 moves from O5 to N7.", "unstable_mode_per_cm": "765i", "that_mode_mostly_changes": ["H4–O5", "Ge2–H4"], "free_energy_at_25_C_kJ_per_mol": {"ωB97M-V": 153.9, "PBE0-D3(BJ)": 128.2, "r²SCAN-D4": 99.0, "LC-ωPBE-D3(BJ)": 173.5, "ωB97M-V in C-PCM": 166.3}, "energy_without_thermal_terms_by_ωB97M-V_kJ_per_mol": 107.1, "centre": "Ge2", "centre's_charge": 0.07, "centre's_neighbours": [{"atoms": "Ge2–H4", "group": "H, which leaves", "length_ang": 1.646, "bond_order": 0.65, "charge": 0.07}, {"atoms": "Ge2–Si1", "group": "SiH₃", "length_ang": 2.387, "bond_order": 1.0, "charge": 0.44, "angle_from_the_leaving_atom": 108}, {"atoms": "Ge2–Si3", "group": "SiH₃", "length_ang": 2.392, "bond_order": 0.99, "charge": 0.44, "angle_from_the_leaving_atom": 107}, {"atoms": "Ge2–O5", "group": "O(O)", "length_ang": 2.813, "bond_order": 0.17, "charge": -0.65, "hydrogen_bonds_accepted": 1, "angle_from_the_leaving_atom": 17}, {"atoms": "Ge2–H14", "group": "H", "length_ang": 1.547, "bond_order": 0.96, "charge": -0.06, "angle_from_the_leaving_atom": 106}], "other_changing_bonds": [{"atoms": "H4–O5", "length_ang": 1.326, "bond_order": 0.3}, {"atoms": "O5–O6", "length_ang": 1.767, "bond_order": 0.64}, {"atoms": "N7–H18", "length_ang": 1.075, "bond_order": 0.72}]}, {"point": "the products' complex", "molecules": "GeSi₂H₈O + NH₃ + 4 H₂O", "free_energy_at_25_C_kJ_per_mol": {"ωB97M-V": -327.9, "PBE0-D3(BJ)": -326.9, "r²SCAN-D4": -324.3, "LC-ωPBE-D3(BJ)": -330.3, "ωB97M-V in C-PCM": -319.6}, "energy_without_thermal_terms_by_ωB97M-V_kJ_per_mol": -382.1, "centre": "Ge2", "centre's_charge": 0.47, "centre's_neighbours": [{"atoms": "Ge2–H4", "group": "H(O), which leaves", "length_ang": 2.412, "bond_order": 0, "charge": 0.37}, {"atoms": "Ge2–Si1", "group": "SiH₃", "length_ang": 2.4, "bond_order": 0.97, "charge": 0.42}, {"atoms": "Ge2–Si3", "group": "SiH₃", "length_ang": 2.394, "bond_order": 0.98, "charge": 0.43}, {"atoms": "Ge2–O5", "group": "OH", "length_ang": 1.843, "bond_order": 0.72, "charge": -0.82, "hydrogen_bonds_accepted": 2}, {"atoms": "Ge2–H14", "group": "H", "length_ang": 1.547, "bond_order": 0.94, "charge": -0.08}], "imaginary_modes_counted_as_real_per_cm": ["22i"]}], "barrier": {"at_25_C_kJ_per_mol": {"ωB97M-V": 153.9, "PBE0-D3(BJ)": 128.2, "r²SCAN-D4": 99.0, "LC-ωPBE-D3(BJ)": 173.5, "ωB97M-V in C-PCM": 166.3}, "range_over_the_methods_kJ_per_mol": 74.5, "that_range_as_percent_of_ωB97M-V's_barrier": 48, "by_ωB97M-V_it_runs": "from the separate reactants to saddle 1", "its_parts_by_ωB97M-V_kJ_per_mol": {"energy_in_a_vacuum": 121.8, "the_continuum": -14.6, "zero_point_energy": -4.0, "thermal_enthalpy": 2.2, "minus_T_times_entropy": 48.6}, "the_same_rise_by_the_structures'_B3LYP-D4_kJ_per_mol": 120.8}, "rates": [{"celsius": 25, "barrier_by_ωB97M-V_kJ_per_mol": 153.9, "log10_of_the_rate_per_second_with_1_mol_per_L_of_etchant_with_its_parts_together": {"ωB97M-V": -14.2, "PBE0-D3(BJ)": -9.7, "r²SCAN-D4": -4.6, "LC-ωPBE-D3(BJ)": -17.6, "ωB97M-V in C-PCM": -16.3}}, {"celsius": 80, "barrier_by_ωB97M-V_kJ_per_mol": 163.3, "log10_of_the_rate_per_second_with_1_mol_per_L_of_etchant_with_its_parts_together": {"ωB97M-V": -11.3, "PBE0-D3(BJ)": -7.5, "r²SCAN-D4": -3.2, "LC-ωPBE-D3(BJ)": -14.2, "ωB97M-V in C-PCM": -13.1}}], "net_reaction": {"about": "That bond's reaction with the neutral reagent, between separate molecules in the continuum with no explicit water, each at 1 mol/L but for water, which is pure. The path's own products may differ from these, as by taking up water. Against eight measured equilibria, ωB97M-V's net reactions are 28 kJ/mol (109%) too favourable for the four in which HF replaces a borate's OH, and 6 (47%) off on average for the rest.", "smiles": "OO + [SiH3][GeH2][SiH3] >> O + [OH][GeH]([SiH3])[SiH3]", "free_energy_at_25_C_kJ_per_mol": {"ωB97M-V": -346.0, "PBE0-D3(BJ)": -341.7, "r²SCAN-D4": -342.6, "LC-ωPBE-D3(BJ)": -346.3, "CCSD(T)": -354.8, "ωB97M-V in C-PCM": -339.3}, "energy_without_thermal_terms_by_ωB97M-V_kJ_per_mol": -363.0}, "starts_in_the_search": 8222, "doubts": ["Some of these results are doubtful; see the notes after them."], "series": ["Ge–H, with H or SiH₃ on the centre, in which what changes is the number of SiH₃ groups on the centre", "MH–H with two M′H₃ groups, in which what changes is the elements M and M′", "GeH(SiH₃)₂–H with each etchant"], "structures_ang": {"the separate cluster": ["Si -1.481 -1.152 -0.720", "Ge -0.502 0.791 0.270", "Si 1.864 0.550 0.514", "H -1.223 -2.344 0.131", "H -2.951 -0.991 -0.875", "H -0.888 -1.396 -2.061", "H -0.806 2.025 -0.609", "H -1.141 1.042 1.655", "H 2.465 1.764 1.126", "H 2.170 -0.618 1.382", "H 2.494 0.328 -0.813"], "the reactants' complex": ["Si 0.411 -2.315 0.340", "Ge -0.161 -1.528 -1.843", "Si 1.777 -0.875 -3.082", "H -1.129 -0.328 -1.733", "O -1.643 2.637 1.398", "O -1.425 1.446 2.182", "N -2.947 -0.321 0.926", "O 2.363 1.601 0.341", "O 1.223 1.096 2.767", "O -0.036 2.313 -0.732", "H 1.264 -3.527 0.223", "H 1.167 -1.277 1.083", "H -0.805 -2.668 1.118", "H -0.911 -2.639 -2.611", "H 2.624 -2.065 -3.361", "H 1.399 -0.249 -4.376", "H 2.581 0.100 -2.300", "H -1.029 2.516 0.619", "H -2.012 0.738 1.707", "H -2.682 -0.400 -0.058", "H -2.886 -1.261 1.324", "H -3.934 -0.053 0.949", "H 2.020 1.357 1.238", "H 1.339 0.166 3.014", "H 0.261 1.182 2.549", "H 2.684 0.771 -0.044", "H 0.858 2.029 -0.407", "H -0.372 1.553 -1.232"], "saddle 1": ["Si -2.042 -2.042 0.531", "Ge -2.185 0.073 1.628", "Si -1.021 0.148 3.716", "H -1.482 1.201 0.658", "O -0.730 1.327 -0.427", "O 0.236 1.900 -1.791", "N 1.517 0.056 0.323", "O 2.703 2.490 -0.869", "O 1.588 -2.026 -1.653", "O 0.043 -0.370 -3.171", "H -0.616 -2.437 0.410", "H -2.634 -1.960 -0.829", "H -2.760 -3.093 1.300", "H -3.658 0.517 1.790", "H -1.082 1.511 4.304", "H 0.403 -0.210 3.486", "H -1.605 -0.818 4.683", "H 0.578 0.530 0.101", "H -0.350 2.622 -2.067", "H 1.556 -0.233 1.304", "H 2.261 0.741 0.122", "H 1.629 -0.771 -0.300", "H 1.801 2.361 -1.268", "H 3.318 2.417 -1.614", "H 1.011 -1.483 -2.251", "H 1.020 -2.750 -1.348", "H 0.400 -0.218 -4.059", "H 0.101 0.516 -2.709"], "the products' complex": ["Si -2.026 -2.596 -0.642", "Ge -1.103 -0.967 0.860", "Si -2.193 1.165 0.846", "H 1.157 -1.469 0.185", "O 0.602 -0.616 0.254", "O 0.428 3.169 -2.032", "N 2.045 -2.879 0.035", "O 1.957 1.310 1.547", "O 0.925 3.684 0.685", "O 0.493 0.377 -2.274", "H -2.033 -2.039 -2.019", "H -1.204 -3.834 -0.626", "H -3.418 -2.930 -0.246", "H -0.950 -1.531 2.292", "H -1.512 2.106 1.771", "H -3.601 0.986 1.282", "H -2.175 1.727 -0.527", "H 1.457 0.575 1.099", "H 0.435 2.189 -2.110", "H 1.832 -3.547 0.780", "H 3.054 -2.717 0.063", "H 1.846 -3.353 -0.850", "H 1.276 2.828 1.042", "H 1.834 1.157 2.496", "H 0.585 3.346 -1.078", "H 0.087 3.820 1.152", "H 0.541 0.006 -1.354", "H -0.339 0.034 -2.632"]}, "notes_on_the_results": {"doubts": ["The structures' own method gives a barrier 33 kJ/mol lower, so ωB97M-V's own saddle may lie elsewhere."]}, "run_times": ["search by a learned potential (OrbMol-v2) plus a model of solvation (28 atoms): 728 s on 32 vCPUs (Intel Xeon).", "convergence of saddles, with the descents to their ends, by B3LYP-D4 in C-PCM water, in PySCF (28 atoms): 1,333 s on 8 vCPUs (AMD EPYC).", "relaxation of the lowest candidates by B3LYP-D4 in C-PCM water, in PySCF, 2 runs (28 atoms): 489 to 590 s each on 8 vCPUs (AMD EPYC, Intel Xeon).", "vibrations by B3LYP-D4 in C-PCM water, in PySCF, 4 runs (17 to 28 atoms): 131 to 917 s each on 16 vCPUs (AMD EPYC, Intel Xeon).", "search by a learned potential (OrbMol-v2) plus a model of solvation, 3 runs (11 to 17 atoms): 15 to 508 s each on 16 vCPUs (AMD EPYC).", "relaxation of the lowest candidates by B3LYP-D4 in C-PCM water, in PySCF, 5 runs (3 to 17 atoms): 17 to 174 s each on 4 vCPUs (AMD EPYC).", "vibrations by B3LYP-D4 in C-PCM water, in PySCF, 4 runs (3 to 12 atoms): 7 to 249 s each on 4 vCPUs (AMD EPYC).", "search by a learned potential (OrbMol-v2) plus a model of solvation, 2 runs (3 to 4 atoms): 10 to 60 s each on 4 vCPUs (AMD EPYC).", "def2-TZVPD single points in PySCF, in four functionals in SMD water, and in ωB97M-V also in C-PCM and a vacuum, 8 runs (3 to 28 atoms): 18 to 1,351 s each on 4 vCPUs (AMD EPYC)."]}